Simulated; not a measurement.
{"formula": "Sn2P2S6", "space_group": "P2_1/c", "property": "spin–orbit splittings at the band edges", "method": {"name": "r²SCAN with spin–orbit coupling", "program": "dft", "known_error": "In our tests on 11 semiconductors with no atom heavier than tellurium, r²SCAN's split-off energies were typically 5% under the measured ones (in Carrier and Wei, arXiv:cond-mat/0403409), while its gaps are usually too narrow, and its spin splittings have had only one test against measurement (Sakano et al., arXiv:1205.3005)."}, "notes": ["The bands, and so the gap, were made self-consistent with spin–orbit coupling, with no atom moved.", "The crystal has an inversion, which with time reversal keeps every level twofold, so no band's spins are split.", "Coordinates of k are in the reciprocal axes of the conventional cell.", "The remaining notes are on the crystal's structure and ground state.", "A real form can lie above another if it is made at high pressure or temperature. DFT can also misrank two forms, as r²SCAN puts rutile above anatase, and hcp Co above bcc.", "The gap in r²SCAN is typically 20 to 30% too narrow, by our tests."], "caution": "The crystal's structure or ground state is in some doubt; see the notes after the results.", "values": {"r²SCAN_gap_without_the_coupling_eV": 2.02, "r²SCAN_gap_with_the_coupling_eV": 1.99, "valence_top_at": "near k = (0.12, 0.33, −0.17)", "conduction_bottom_at": "zone-boundary point k = (0.5, 0, 0)", "valence_spin_splitting_meV": 0, "valence_spin_splitting_coefficient_α_eV_Å": 0, "conduction_spin_splitting_meV": 0, "conduction_spin_splitting_coefficient_α_eV_Å": 0}, "structure": {"cell": {"a": 6.575, "b": 7.657, "c": 11.508, "beta": 123.83}, "sites": [["Sn", "4e", 0.2397, 0.1491, 0.2832], ["P", "4e", 0.1243, 0.605, 0.0711], ["S", "4e", 0.097, 0.2024, 0.94], ["S", "4e", 0.2986, 0.6871, 0.9792], ["S", "4e", 0.3538, 0.0008, 0.7625]], "relaxed_in": "r²SCAN", "starting_structure": "a calculated one from the Materials Project"}, "ground_state": {"method": "r²SCAN", "program": "dft", "energy_above_hull_meV_per_atom": 7, "magnetic_order": "none"}, "notes_on_the_results": {"notes": ["Without the coupling, neither edge is a threefold level that lies clear of the other bands, so no split-off energy is given.", "The remaining notes are on the crystal's structure and ground state.", "The crystal lies 7 meV per atom above another structure of this formula, a measured one (COD 7222638) in space group Pc."]}, "run_times": {"this_property": ["r²SCAN+SOC single point with band energies (20 atoms, 24 k-points, with a search for the band edges over many further k-points): 30 s on 16 vCPUs (AMD EPYC)."]}}